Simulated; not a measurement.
{"formula": "ScZrAuIn", "space_group": "P4mm", "property": "optical response and colour of a metal", "method": {"name": "r²SCAN", "program": "dft", "known_error": "In our tests on 21 metals, its reflectance near 633 nm missed the measured one by 4 percentage points in the median, but by 19 to 28 in copper, TiN and AuAl₂, and in an earlier test by 38 in VN."}, "notes": ["The spectrum is that of independent particles, without local fields or spin–orbit coupling. The free electrons' damping isn't calculated, but taken as 0.1 eV. The transitions between bands are smeared by 0.1 eV, and their lifetimes, which would smooth peaks and dips, are left out.", "A reflectance is a flat surface's at normal incidence, and the colour is that of its mirror reflection in daylight. They and ε are means over polarisations. The film is free-standing and has that mean ε, and the sunlight is AM1.5G. The sphere is far smaller than the wavelength, and a value for a range is a mean over photon energy.", "r²SCAN puts the filled d bands of Au too high, so any transitions from them begin too low, in a true metal by some tenths of an eV.", "The lowest plasmon is taken as the first energy at which ε₁ rises through zero with an ε₂ under 2, or under 5 if that zero is sharp. The strongest peak of energy loss can lie far higher. Over 8 eV ε₁ often grazes zero, so the plasmon can be many eV wide, and another zero could have counted. Its energy hasn't been tested against measurement."], "structure": {"cell": {"a": 3.186, "c": 8.181}, "sites": [["Sc", "1a", 0, 0, 0], ["Zr", "1a", 0, 0, 0.4648], ["Au", "1b", 0.5, 0.5, 0.2238], ["In", "1b", 0.5, 0.5, 0.7306]], "relaxed_in": "r²SCAN", "starting_structure": "a calculated one from the Alexandria database"}, "values": {"unscreened_plasma_energy_of_free_electrons_eV": 4.04, "least_unscreened_plasma_energy_over_polarisations_eV": 3.93, "polarisation_of_plasmon_and_onset": "none, as they are those of the mean ε", "lowest_plasmon_eV": 13.1, "interband_onset_eV": null, "reflectance_percent": {"450 nm": 43, "550 nm": 45, "633 nm": 48, "650 nm": 49}, "permittivity_at_633_nm": {"ε1": 0.0, "ε2": 14}, "interband_ε2": {"0.5 eV": 76, "0.75 eV": 51, "1 eV": 32, "1.25 eV": 21, "1.5 eV": 18, "2 eV": 14, "3 eV": 13, "5 eV": 11}, "plasmonic_quality_−ε1/ε2_at_633_nm": 0.0, "colour_CIELAB": {"L*": 73, "a*": 2, "b*": 2, "C*": 3}, "sunlight_absorbed_by_an_opaque_piece_percent": 44, "daylight_through_a_10_nm_film_percent": 33, "width_of_hyperbolic_range_eV": 0.0, "absorption_of_a_small_sphere_in_water_um2_per_um3": {"400 to 700 nm": 17, "700 to 1350 nm": 6.9}, "mean_interband_ε2_from_800_to_2500_nm": 36}, "ground_state": {"method": "r²SCAN", "program": "dft", "energy_above_hull_meV_per_atom": 71, "magnetic_order": "none"}, "notes_on_the_results": {"notes": ["The free electrons' plasma energy is 4.04 eV (3.9 across c and 4.3 along c). The mean ε₁ first rises through zero at 1.96 eV, but with an ε₂ of 14 that is too damped to count as a plasmon. The lowest zero that is sharp, or has little loss, is the plasmon at 13.10 eV.", "Up to 8 eV, the mean ε₂ of the transitions between bands has a local peak of 78 at 0.5 eV. It is already over 1 at 0.3 eV, the lowest energy that is looked at, so no onset is given. A clear window, in which it stays under 1 just above the plasmon, is looked for only where the plasmon lies under 5 eV.", "At 633 nm, by axis, ε is 1.0 + 14i across c and −2.1 + 14i along c. Depending on the polarisation, it reflects 47% across c and 51% along c, a contrast of 4 points.", "The absorption of a small sphere of it in water has no strong, clear peak between 0.5 and 5 eV, but rises to 43 μm² per μm³ by 5 eV. The sphere's plasmon needs ε₁ near −3.5 and a small ε₂.", "From 4.87 eV to 5.94 eV, ε₁ is negative for one polarisation and positive for another, and that is the widest of several such stretches. But to count as hyperbolic it has to be larger in size than ε₂ in both, and no such range is 0.05 eV wide. Within that stretch it comes nearest at 5.75 eV, where ε is −4.6 + 9.9i across c and 5.1 + 11i along c."]}, "run_times": {"this_property": ["r²SCAN single point with independent-particle optics (4 atoms, 726 k-points, 363-point k-mesh for the optics, 64 bands, k·p interpolation between the k-points): 45 s on 4 vCPUs (Intel Xeon)."]}}